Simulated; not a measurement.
{"material": "amorphous Nb₅₃Ba₂₇Si₂₀ oxide", "nominal_atomic_percent": {"Ba": 9.02, "Nb": 17.7, "O": 66.61, "Si": 6.68}, "how_its_cells_were_made": "The learned potential PET-MAD-S 1.6 cooled 6 melts of about 102 atoms (starting temperature 3700 to 4200 K) at 81 to 92 K/ps, with its pressure corrected to DFT's, to 45% of their starting temperature, and then to 300 K in a few ps. VASP, in r²SCAN+rVV10 without spin, then relaxed each glass's atoms and volume at 0 K. Springs kept the hot anions from pairing. So fast a quench leaves more disorder than a real glass has, and the composition may really crystallise or unmix.", "cell": "Number 4 of 6. One cell's values scatter about the glass's.", "atoms_in_the_cell": {"Ba": 9, "Nb": 18, "O": 68, "Si": 7}, "structure": {"method": "A learned potential's quench, last relaxed in r²SCAN+rVV10 by our DFT code.", "cubic_cell_side_angstrom": 11.812, "positions_angstrom": {"Ba": [[7.37, 3.54, 6.29], [7.94, 7.05, 4.15], [7.33, 7.23, 8.68], [1.09, 7.26, 3.55], [5.2, 7.86, 0.56], [5.45, 10.73, 6.67], [1.27, 2.31, 0.03], [0.85, 11.51, 7.84], [8.86, 2.91, 11.8]], "Nb": [[9.38, 1.26, 3.66], [6.91, 1.39, 9.1], [1.54, 3.46, 3.73], [4.81, 1.81, 0.29], [6.22, 1.76, 3.02], [4.6, 5.12, 3.7], [9.6, 7.16, 0.83], [8.04, 10.24, 1.79], [4.61, 10.74, 3.13], [9.17, 10.1, 5.36], [5.41, 4.28, 9.54], [2.49, 10.73, 0.02], [4.45, 6.36, 6.54], [11.21, 8.46, 6.84], [0.92, 11.55, 3.35], [11.07, 5.29, 10.22], [1.72, 7.73, 11.55], [11.26, 11.12, 0.03]], "O": [[5.99, 5.52, 10.66], [11.16, 3.56, 10.68], [0.2, 6.6, 11.28], [9.9, 4.62, 4.51], [5.4, 2.31, 10.28], [8.24, 9.85, 9.37], [10.38, 8.46, 5.09], [8.05, 8.07, 1.46], [10.84, 0.13, 3.24], [1.08, 9.0, 6.99], [4.37, 9.62, 4.47], [10.71, 10.51, 10.06], [3.41, 10.22, 1.67], [3.45, 4.29, 9.47], [6.5, 2.43, 1.17], [10.97, 7.64, 1.83], [2.5, 7.26, 1.27], [6.03, 8.83, 10.2], [1.07, 11.55, 1.36], [10.24, 8.39, 8.52], [9.89, 2.89, 2.5], [2.79, 2.53, 4.9], [7.32, 10.55, 11.8], [0.99, 0.6, 5.19], [6.12, 11.44, 9.57], [1.16, 2.06, 2.69], [10.19, 4.02, 6.97], [8.66, 9.66, 3.5], [5.73, 5.36, 5.28], [0.05, 4.64, 2.78], [5.2, 3.25, 3.57], [5.23, 7.91, 6.91], [6.84, 1.17, 7.3], [6.17, 9.9, 2.33], [8.52, 1.22, 9.8], [10.5, 10.37, 6.75], [2.94, 0.12, 3.81], [0.9, 9.85, 3.7], [0.51, 3.86, 5.34], [3.69, 3.1, 0.65], [7.73, 2.39, 3.96], [1.18, 11.64, 10.66], [2.8, 4.67, 3.02], [9.86, 10.32, 1.01], [10.75, 1.0, 0.14], [9.59, 5.56, 11.48], [9.76, 5.67, 8.85], [3.09, 9.2, 10.96], [10.28, 2.13, 5.17], [9.28, 5.56, 2.22], [9.56, 8.22, 10.97], [7.79, 9.31, 6.19], [5.53, 6.11, 2.58], [3.23, 0.37, 6.59], [2.9, 6.09, 7.63], [3.51, 6.37, 4.85], [0.79, 9.37, 0.13], [8.7, 0.1, 5.03], [4.93, 0.68, 1.87], [2.72, 6.72, 10.21], [5.69, 0.31, 4.18], [3.6, 0.43, 11.45], [8.08, 0.33, 2.37], [5.47, 5.25, 7.88], [8.51, 6.05, 6.59], [7.06, 3.43, 8.9], [11.19, 6.5, 6.75], [0.9, 5.17, 9.12]], "Si": [[9.91, 5.63, 7.23], [6.88, 10.17, 10.28], [10.75, 3.62, 5.51], [2.62, 0.93, 5.24], [2.46, 5.56, 9.1], [10.24, 4.45, 2.89], [9.71, 9.28, 9.77]]}}, "density": {"method": "The volume that VASP's r²SCAN+rVV10 gave after the learned potential's quench.", "known_error": "It was 4% from the measured density (root mean square) in 45 oxide glasses and dense films.", "g_per_cm3": 4.22}, "thermal_conductivity": {"method": "Calculated by the harmonic theory of Allen and Feldman, in r²SCAN+rVV10 without spin, by our plane-wave PAW DFT code. That relaxed the cell's atoms again at its volume, to 0.003 eV/Å, and found its force constants by perturbation theory, at 500 eV and Γ. They were interpolated to 4×4×4 wavevectors, with the long-ranged forces of the Born charges. A mode's diffusivity sums its couplings to the others by the heat flux, and we gave that sum's delta function a Gaussian's standard deviation of 1 meV, which is four spacings of the lower half of the modes. The modes have Bose–Einstein statistics, and the structure is frozen at every temperature. Anharmonicity, the long free paths of sound waves, any electrons' heat and a film's interfaces are left out.", "known_error": "It usually reads low, and it failed its check on films. For about 55 bulk oxide glasses at room temperature, it gave a median 0.8 of the measured value, and 0.65 to 1.1 for eight in ten. About a quarter of those were measured as diffusivities, which we multiplied by our own heat capacities. For 19 oxide and nitride films the median was 0.8 too, but that range was 0.5 to 1.6, and it predicted the changes between one laboratory's films no better than assuming none. In–Zn and In–Ga–Zn oxides read 0.45 to 0.75, and no oxide of Hf or Zr could be checked. Other temperatures are nearly unchecked, and the cold values can be much lower still, as Si₃N₄'s was at 100 K.", "at_300_k_w_per_m_k": 0.501, "along_x_y_and_z_at_300_k_w_per_m_k": [0.532, 0.491, 0.478], "by_temperature_w_per_m_k": {"100 K": 0.284, "150 K": 0.365, "200 K": 0.424, "250 K": 0.468, "300 K": 0.501, "400 K": 0.544, "500 K": 0.571, "600 K": 0.587}}, "dielectric_response": {"method": "Perturbation theory in r²SCAN+rVV10 by our DFT code, on a shifted 2×2×2 mesh, with the ions' part from the harmonic modes at Γ. One soft mode can dominate that part in a cell.", "known_error": "These weren't themselves checked against measurements. In 356 oxide cells both constants were a median 2% above those of a method in VASP, whose static constant erred by about 25% against measured oxides. That one was 1.6 to 1.8 times too high for five of nine films with much La or Zr, and only 0.4 to 0.6 of the four highest measured constants, those of Nb₂O₅, SrTa₂O₆, LaLuO₃ and a bismuth borate.", "electronic_dielectric_constant": 3.44, "static_dielectric_constant": 15.9, "mean_born_charges_e": {"Ba": 2.83, "Nb": 5.24, "O": -2.12, "Si": 3.51}}, "run_times": ["r²SCAN+rVV10 relaxation, perturbation theory with a field and Allen–Feldman sums in our DFT code (102 atoms): 717 s on 16 vCPUs (AMD EPYC)."]}